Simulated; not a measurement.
{"formula": "PbGaNbO5", "space_group": "C2/c", "property": "effective masses", "method": {"name": "r²SCAN without spin–orbit coupling or phonons, as the bare bands' conductivity masses, averaged over each edge's carriers at 300 K", "program": "The DFT code and BoltzTraP2 26.3.1", "known_error": "In our tests against HSE06 with spin–orbit coupling, r²SCAN's mean masses were 8% off for the electrons of 12 semiconductors and 13% off for the holes of nine, which were mostly too light."}, "notes": ["A carrier's mass is the harmonic mean over directions.", "The distance to the next band is the least at one k-point, among the states within 0.1 eV of the edge.", "Spin–orbit coupling on its heavy atoms can change the masses markedly.", "The remaining notes are on the crystal's structure and ground state.", "The gap in r²SCAN is typically 20 to 30% too narrow, by our tests."], "values": {"electron_mass_mₑ": 1.5, "electron_masses_by_direction_mₑ": {"at 4° from c": 0.7, "along b": 3.0, "at 4° from the normal to the bc plane": 4.3}, "electron_density_of_states_mass_mₑ": 1.9, "effective_density_of_conduction_states_at_300_K_per_cm3": 6.7e+19, "conduction_bottom_at": "Γ", "distance_to_the_next_conduction_band_eV": 0.02, "hole_mass_mₑ": 0.74, "hole_masses_by_direction_mₑ": {"at 14° from the normal to the bc plane": 0.51, "along b": 0.62, "at 14° from c": 2.0}, "hole_density_of_states_mass_mₑ": 0.83, "effective_density_of_valence_states_at_300_K_per_cm3": 1.9e+19, "valence_top_at": "Γ", "distance_to_the_next_valence_band_eV": 0.89}, "structure": {"cell": {"a": 6.975, "b": 9.291, "c": 7.516, "beta": 114.36}, "sites": [["Pb", "4e", 0, 0.3269, 0.25], ["Ga", "4e", 0, 0.6855, 0.25], ["Nb", "4a", 0, 0, 0], ["O", "4e", 0, 0.0615, 0.25], ["O", "8f", 0.0953, 0.2008, 0.6015], ["O", "8f", 0.2044, 0.4377, 0.9115]], "relaxed_in": "r²SCAN", "starting_structure": "a calculated one from the Alexandria database"}, "ground_state": {"method": "r²SCAN", "program": "dft", "energy_above_hull_meV_per_atom": 24, "magnetic_order": "none"}, "run_times": {"this_property": ["r²SCAN single point with band energies, 5 runs (16 atoms, 45 k-points): from 13 s (bands at 88 k-points) to 31 s (bands at 320 k-points) on 16 vCPUs (Intel Xeon), summing to 1.8 min.", "BoltzTraP2, band interpolation and Boltzmann transport (16 atoms, 3 bands, 603 irreducible k-points): 8 s on 4 vCPUs (AMD EPYC).", "Together these used 29 vCPU-minutes."]}}